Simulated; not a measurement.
{"formula": "La6PdZn2", "space_group": "P-62m", "property": "electric field gradients and quadrupole couplings", "method": {"name": "r²SCAN", "program": "our DFT code", "known_error": "These runs use our DFT code's usual PAW data, as the ground state did."}, "notes": ["The gradients are for atoms at rest. Vzz is the tensor's principal value of largest size. A coupling is the size of eQVzz/h, for the isotope's tabulated quadrupole moment Q (Stone, IAEA, INDC(NDS)-0833, 2021). A site's number counts its element's sites in the structure's order.", "The gradients are those of the magnetic state, whose order, uneven filling of the orbitals or slight distortion can give a site a gradient or an asymmetry that the structure's symmetry forbids. Where it makes a site's atoms differ, the largest is given. An NQR line leaves out the hyperfine field of that order, which would split it."], "caution": "Some of these results are doubtful; see the notes after them.", "values": {"sites": {"La1": {"Vzz_1e21_V_per_m2": 11.9, "asymmetry": 1.0, "isotope": "139La", "quadrupole_coupling_size_MHz": 59.1, "highest_NQR_line_MHz": 11.3}, "La2": {"Vzz_1e21_V_per_m2": -4.91, "asymmetry": 0.72, "Vzz_axis": "at right angles to c", "isotope": "139La", "quadrupole_coupling_size_MHz": 24.4, "highest_NQR_line_MHz": 4.95}, "Pd": {"Vzz_1e21_V_per_m2": 11.4, "asymmetry": 0.0, "isotope": "105Pd", "quadrupole_coupling_size_MHz": 182, "highest_NQR_line_MHz": 54.5}, "Zn": {"Vzz_1e21_V_per_m2": 4.01, "asymmetry": 0.0, "isotope": "67Zn", "quadrupole_coupling_size_MHz": 11.8, "highest_NQR_line_MHz": 3.55}}}, "structure": {"cell": {"a": 8.862, "c": 3.873}, "sites": [["La", "3f", 0.4079, 0, 0], ["La", "3g", 0.7435, 0, 0.5], ["Pd", "1a", 0, 0, 0], ["Zn", "2d", "1/3", "2/3", 0.5]], "relaxed_in": "r²SCAN", "starting_structure": "a calculated one from the Alexandria database"}, "ground_state": {"method": "r²SCAN", "program": "our DFT code", "energy_above_hull_meV_per_atom": 52, "magnetic_order": "ferromagnetic", "kind_of_order_is_decided_in_this_method": false}, "notes_on_the_results": {"notes": ["The gradient at Pd is what is left of large parts that cancel. In our repeats of gradients over 0.3 × 10²¹ V/m² that passed our other checks, our DFT code's and VASP's sizes differed by over a quarter at 3 of 36 sites of Pd.", "At Pd and Zn, a coarser mesh of k-points may change the gradient by up to a quarter, or by 0.04 × 10²¹ V/m² where it is small.", "Where the asymmetry is near 1, Vzz's sign and axis say little.", "The remaining notes are on the crystal's structure and ground state.", "The magnetic order is undecided, since the lowest states are too close to rank with confidence. DFT often gives a metal weak moments that the real one lacks, so this one's may not be real."]}, "run_times": {"this_property": ["Our DFT code, r²SCAN single point with electric field gradients (9 atoms, 2,100 k-points, spin-polarised): 12 min on 16 vCPUs (Intel Xeon).", "Our DFT code, r²SCAN single point with electric field gradients on a coarser k-mesh as a check (9 atoms, 833 k-points, spin-polarised): 23 min on 4 vCPUs (Intel Xeon).", "Together these used 4.7 vCPU-hours."]}}